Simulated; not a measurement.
{"material": "P6₃/mmc Ta₃AlC₂(0001) on P6/mmm ThIr₅(0001)", "family": "joints between two conductors", "design": {"substrate": "ThIr5", "film": "Ta3AlC2", "fit": 1}, "method": "One abrupt interface between two stoichiometric slabs in vacuum, at 0 K, with the film strained to the substrate. Indices are on the axes of each space group's standard setting. Each crystal was relaxed beforehand in r²SCAN+rVV10 in VASP. The learned potential PET-MAD ranked its faces and endings, and with D3 chose the arrangement, and but for magnetic metals and some other magnets set the film's thinning and inner displacements and each slab's far face, which DFT holds as they are. r²SCAN+rVV10 in our DFT code (PAW, 480 eV, dipole correction) relaxed up to 6 Å on each side of the interface, and the same atoms of each slab alone, for up to three pairs of endings. The values are those of the pair with the highest work of separation less the cost of its two cuts, which is the potential's less what the bare slabs gain in DFT.", "check_against_measurements": {"summary": "The works were compared with published values for 30 pairs. The 6 pairs of solid elements, whose values rest on estimated surface energies, were 0.27 J/m² off (root mean square), but the 24 of a metal on a carbide, nitride or boride, mostly measured as liquid drops and then raised by 28% (the median by which the solid metals' calculated surface energies exceed their liquids' measured surface tensions), were 1.3 J/m² too high on average, and their differences hardly beat predicting none (1.15 against 1.26 J/m²). The work functions of 41 faces, nearly all of elements, were 0.31 eV off, and 0.11 eV too low on average. Works between other compounds, and the distance, are unchecked. About a fifth of the library was added after this comparison: most of its magnets, ordered alloys and semimetals, every crystal of over 24 atoms, and those with Pr, Nd or a noble gas.", "properties": {"work of separation": {"bar": "missed, with an error in a change of 1.18 J/m², against a bar of 0.45 and 1.44 for predicting no change", "least_change_taken_as_resolved": "1.45 J/m²"}, "contact potential": {"bar": "missed, with an error in a change of 0.41 eV, against a bar of 0.30 and 0.82 for predicting no change", "least_change_taken_as_resolved": "0.45 eV"}}}, "warnings": ["Nothing tests how far the two crystals would react in time, or whether this interface could be grown. Other faces, endings or oxygen contents can give very different values."], "substrate": {"formula": "ThIr5", "space_group": "P6/mmm", "lattice_lengths_A": [5.281, 5.281, 4.333], "face": "(0001)", "cells_in_the_ending": 1, "outer_planes_before_relaxing": "Ir₃, ThIr₂ at 2.2 Å", "on_the_relaxed_bare_face": "each element's outermost atom lies at a depth of 0.0 Å for Ir and 1.9 Å for Th", "bare_work_function_eV": 5.47}, "film": {"formula": "Ta3AlC2", "space_group": "P6_3/mmc", "lattice_lengths_A": [3.081, 3.081, 19.154], "face": "(0001)", "cells_in_the_ending": 1, "outer_planes_before_relaxing": "Ta, C at 1.3 Å, Ta at 2.6 Å", "on_the_relaxed_bare_face": "each element's outermost atom lies at a depth of 0.0 Å for Ta, 1.2 Å for C and 7.4 Å for Al", "note": "The lattice lengths are the unstrained crystal's, and the bare levels the strained film's.", "bare_work_function_eV": 5.08}, "fit": "3 cells of Ta₃AlC₂(0001) on 1 of ThIr₅(0001), with [01-10] along [11-20], in 24.2 Å² and 54 atoms; the film is strained by −1.1% and −1.1% in the plane and +1.1% along its normal", "values": {"work_of_separation_J_per_m2": 6.31, "shortest_distance_across_A": 2.65, "contact_potential_eV": -0.39}, "standard_errors": {}, "definitions": {"work_of_separation_J_per_m2": "The energy to part the interface into two relaxed slabs, with the film still strained.", "shortest_distance_across_A": "The shortest distance between an atom of the substrate and one of the film.", "contact_potential_eV": "The film's work function less the substrate's, on the bare faces that join."}, "search": ["the learned potential PET-MAD, with D3's dispersion, relaxed 32 placings of 4 pairs of endings, and has a work of separation of 7.15 J/m² for this one", "ThIr₅ ends, before relaxing and in one cell of its face, in Ir₃, ThIr₂ at 2.2 Å", "Ta₃AlC₂ ends, before relaxing and in one cell of its face, in Ta, C at 1.3 Å, Ta at 2.6 Å"], "other_endings": ["in the same DFT with ThIr₅ ending in ThIr₂, Ir₃ at 2.2 Å, which ranks 0.49 J/m² behind: contact potential +0.39 eV and work of separation 5.88 J/m², with a bare work function of 4.70 eV for ThIr₅ and Ta–Ir nearest across (its joined cell's furthest atom, of Th, moved 0.63 Å; less sure, for a slab that may have changed form)", "in the same DFT with Ta₃AlC₂ ending in Al, Ta at 2.2 Å, which ranks 0.67 J/m² behind: contact potential −1.28 eV and work of separation 5.61 J/m², with a bare work function of 4.19 eV for Ta₃AlC₂ and Al–Ir nearest across (its joined cell's furthest atom, of Al, moved 0.63 Å)"], "bonding": "shortest distance across 2.65 Å (Ta–Ir, the film's atom first); contacts within 1.17 times their covalent radii and 0.7 Å of both atoms' shortest: Ta–Ir 37.3 per nm² at 2.65–3.13 Å", "structure": {"cell_A": [[5.281, 0.0, 0.0], [-2.641, 4.574, 0.0], [0.0, 0.0, 43.2]], "symbols": "Th Ir Ir Ir Ir Ir Th Ir Ir Ir Ir Ir Th Ir Ir Ir Ir Ir Al Ta C Ta C Ta Al Ta C Ta C Ta Al Ta C Ta C Ta Al Ta C Ta C Ta Al Ta C Ta C Ta Al Ta C Ta C Ta", "substrate_atoms": 18, "positions_from_the_learned_potential_A": [[-2.63, 4.57, 6.98], [0.06, 2.67, 6.61], [2.7, 1.91, 6.61], [-1.18, 2.1, 8.87], [-0.16, 4.57, 8.72], [1.46, 2.47, 8.88], [-2.62, 4.56, 11.23], [0.02, 3.12, 10.94], [2.65, 1.45, 10.94], [-1.41, 2.45, 13.12], [0.2, 4.57, 13.21], [1.23, 2.12, 13.12], [-2.64, 4.57, 15.23], [-0.01, 2.99, 15.32], [2.63, 1.58, 15.32], [3.76, 2.64, 17.5], [0.39, 4.57, 17.47], [1.12, 1.94, 17.5], [0.89, 4.56, 36.59], [-0.0, 3.04, 34.38], [-0.88, 4.57, 33.12], [0.88, 4.57, 31.8], [-0.0, 3.04, 30.48], [-0.88, 4.57, 29.19], [0.88, 4.57, 26.96], [1.76, 0.0, 24.72], [-0.0, 3.05, 23.46], [0.88, 4.57, 22.13], [-0.94, 4.57, 20.8], [-0.0, 3.05, 19.67], [0.89, 1.51, 36.59], [2.64, 4.57, 34.38], [4.4, 1.52, 33.12], [0.88, 1.52, 31.8], [2.64, 4.57, 30.48], [4.4, 1.52, 29.19], [0.88, 1.52, 26.96], [4.4, 1.52, 24.72], [5.28, 0.0, 23.44], [0.88, 1.53, 22.13], [4.43, 1.47, 20.8], [5.27, 0.0, 19.25], [-1.75, 3.04, 36.59], [2.64, 1.52, 34.38], [1.76, 3.04, 33.12], [3.52, 3.04, 31.8], [2.64, 1.52, 30.48], [1.76, 3.04, 29.19], [3.52, 3.05, 26.96], [1.76, 3.05, 24.72], [2.64, 1.52, 23.46], [3.52, 3.04, 22.13], [1.79, 3.1, 20.8], [2.64, 1.52, 19.67]], "relaxed_positions_A": [[-2.63, 4.57, 6.98], [0.06, 2.67, 6.61], [2.7, 1.91, 6.61], [-1.18, 2.1, 8.87], [-0.16, 4.57, 8.72], [1.46, 2.47, 8.88], [-2.62, 4.56, 11.23], [0.02, 3.12, 10.94], [2.65, 1.45, 10.94], [-1.28, 2.27, 13.07], [0.06, 4.56, 13.24], [1.35, 2.26, 13.17], [-2.6, 4.58, 15.33], [-0.1, 2.95, 15.31], [2.79, 1.64, 15.31], [3.77, 2.67, 17.55], [0.28, 4.64, 17.44], [1.16, 2.1, 17.46], [0.93, 4.54, 36.68], [0.04, 3.02, 34.47], [-0.83, 4.54, 33.21], [0.93, 4.54, 31.89], [0.05, 3.02, 30.57], [-0.83, 4.54, 29.28], [0.93, 4.54, 27.05], [1.8, -0.03, 24.81], [0.04, 3.03, 23.54], [0.92, 4.56, 22.21], [-0.87, 4.55, 20.89], [0.06, 3.03, 19.68], [0.93, 1.49, 36.68], [2.69, 4.54, 34.47], [4.45, 1.49, 33.21], [0.93, 1.49, 31.89], [2.69, 4.54, 30.57], [4.45, 1.49, 29.28], [0.93, 1.49, 27.05], [4.44, 1.5, 24.81], [5.32, -0.02, 23.53], [0.92, 1.5, 22.22], [4.46, 1.48, 20.88], [5.33, -0.03, 19.44], [-1.71, 3.01, 36.68], [2.69, 1.49, 34.47], [1.81, 3.02, 33.21], [3.57, 3.02, 31.89], [2.69, 1.49, 30.57], [1.81, 3.02, 29.28], [3.57, 3.02, 27.05], [1.8, 3.02, 24.81], [2.69, 1.5, 23.54], [3.56, 3.03, 22.2], [1.82, 3.05, 20.89], [2.68, 1.49, 19.68]], "largest_force_eV_per_A": 0.067}, "run_times": ["structure search with the learned potential PET-MAD and D3 (54 atoms): 156 s on 16 vCPUs (AMD EPYC).", "r²SCAN+rVV10 relaxation of a slab in our DFT code, 7 runs (18 to 54 atoms): 22 to 893 s each on 16 vCPUs (AMD EPYC, Intel Xeon).", "r²SCAN+rVV10 single point of a slab in our DFT code, 7 runs (18 to 54 atoms): 18 to 284 s each on 16 vCPUs (AMD EPYC, Intel Xeon)."]}